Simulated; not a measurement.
{"formula": "Fr2MnS2", "space_group": "Ibam", "property": "refractive index and optical absorption", "method": {"name": "r²SCAN+rVV10 by independent particles, moved to HSE06's gap, without excitons, local fields, phonons or spin–orbit coupling", "program": "dft", "known_error": "We have no test on magnets, and in our tests on 54 other crystals with direct gaps over 1.2 eV, it missed the refractive index measured below the gap by 3% on average."}, "notes": ["In a magnet one shift for all transitions is crude, and those within an ion's own shell, which colour many such crystals, are missing.", "The onsets share the error of HSE06's gap. In our tests on eight chalcogenides of divalent manganese, HSE06 missed the measured gap by 0.3 eV on average, and was about 1 eV too narrow in the one oxide.", "The remaining notes are on the crystal's structure and ground state.", "Nearly all the compounds of Fr from which the hull is built are copies of like elements' compounds, so a missing competing phase is likelier than usual.", "Without a U, the gap in r²SCAN+rVV10 of a compound with moments on an open d shell can be several times too narrow.", "r²SCAN+rVV10 can choose the wrong magnetic order, or give one to a crystal that really has none."], "structure": {"cell": {"a": 7.415, "b": 14.113, "c": 6.385}, "sites": [["Fr", "8j", 0.1626, 0.3477, 0], ["Mn", "4a", 0, 0, 0.25], ["S", "8j", 0.1732, 0.0922, 0]], "relaxed_in": "r²SCAN+rVV10", "starting_structure": "a guess, made by putting other elements into another crystal's structure, with its cell estimated from like compounds, by learned potentials and a fit to DFT's volumes"}, "values": {"refractive_index_at_long_wavelengths": 2.06, "electronic_permittivity": 4.25, "refractive_index_at_589_nm": 2.15, "refractive_index_at_589_nm_by_polarisation": {"along a": 2.11, "along b": 2.11, "along c": 2.24}, "birefringence_at_long_wavelengths": 0.109, "birefringence_at_589_nm": 0.134, "abbe_number": 15, "onset_of_direct_absorption_at_1_per_μm_eV": 3.23, "onset_above_band_gap_eV": 0.29, "onset_of_direct_absorption_at_10_per_μm_eV": 3.73, "direct_absorption_at_589_nm_per_μm": 0, "efficiency_of_an_ideal_solar_cell_0.5_μm_thick_by_direct_absorption_percent": 2.3}, "ground_state": {"method": "r²SCAN+rVV10", "program": "dft", "energy_above_hull_meV_per_atom": 0, "magnetic_order": "antiferromagnetic"}, "notes_on_the_results": {"notes": ["Every transition is moved up by 0.76 eV, which makes the least direct gap 3.11 eV, as in HSE06. The band gap in HSE06 is 2.93 eV, and without phonons nothing is absorbed between the two.", "The transition across r²SCAN+rVV10's least direct gap is forbidden or nearly so: its Kane energy 2|p|²/m is under 0.01 eV. The first transition at that point whose mean Kane energy is 1 eV or more lies 0.07 eV higher.", "Some polarisation reaches 1 per μm at 3.18 eV, and at 3.51 eV all of them do, a spread of 0.32 eV. By axis, it is first reached at 3.18 eV along a, 3.21 eV along b and 3.51 eV along c.", "Up to 10 eV, the mean ε₂, smoothed by 0.1 eV, has peaks of 4.4 at 4.8 eV and 4.7 at 7.1 eV.", "Sunlight (AM1.5G) offers 2.2 mA/cm² above the band gap of 2.93 eV, of which a film 500 nm thick on a mirror, with no reflection at its front, absorbs 1.0 by direct transitions. With only the radiative loss of a perfect absorber with that gap, a film's efficiency would be 2.3%."]}, "run_times": {"this_property": ["HSE06 single point (20 atoms, 8 k-points, spin-polarised): 29 s on 32 vCPUs (Intel Xeon).", "r²SCAN+rVV10 single point with independent-particle optics, 2 runs (20 atoms, 64 k-points, spin-polarised): 45 s (1 k-point for the optics, 60 empty bands) and 60 min (135 empty bands, k·p interpolation between the k-points) on 16 vCPUs.", "Together these used 17 vCPU-hours."]}}